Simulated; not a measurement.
{"material": "amorphous Si₆₇Zr₁₈Al₁₅ oxide", "family": "silicate glasses and oxynitrides", "design": {"base": "Si", "second": "Al", "second_percent": 15, "third": "Zr", "third_percent": 18, "fourth": null, "fourth_percent": 0, "nitrogen": 0}, "nominal_atomic_percent": {"Al": 5.13, "O": 65.81, "Si": 22.91, "Zr": 6.15}, "method": "One cell of this glass, which learned potentials quenched from the melt and DFT then relaxed. One cell's values scatter about the glass's. Springs kept the hot anions from pairing. So fast a quench leaves more disorder than a real glass has, and the composition may really crystallise or unmix. VASP then calculated the cells in r²SCAN+rVV10 at one k-point, without spin. A cell counts as relaxed if no force is over 0.15 eV/Å. A learned potential proposes how the ions follow a strain or a field, and directions in which it slides are pinned. That can leave one cell's modulus a fifth too high. The moduli are Voigt's averages, an upper bound. Neighbours are counted within 1.32 times the cation's usual distance to its three nearest anions, and their means are over the cations. The mean bond length averages each kind of bond's median. The formation energy is from the elements' crystals and molecules, whose runs had their own cutoff and k-meshes, with no correction. The electrons' responses are plain r²SCAN's. The spectrum is of independent electrons on a finer mesh, with the empty bands raised by HSE06's shift. Tauc's line is fitted where α is 30,000 to 200,000 per cm, and no gap is given where it ends well below the cells' lowest transitions. The index is at 633 nm, from ε∞ in a finite field, with that spectrum's dispersion.", "check_against_measurements": {"summary": "Against measurements on dense films and bulk glasses of oxides and oxynitrides, this method's mean error, and its root-mean-square error in a change, were: density 1% low and 5% (45 cases); Young's modulus 18% low and 21% (29 cases); index 1% high and 3% (34 cases); dielectric constant κ 3% low and 37% (76 cases); Tauc gap 13% low and 23% (31 cases, and 1 with no value). Over amorphous materials of all sorts, they were 1% high and 2% for 50 bond lengths, and 1% high and 13% for 53 coordination numbers. No formation energy or thermal conductivity was compared.", "properties": {"density": {"bar": "met", "least_change_taken_as_resolved": "12%"}, "Young's modulus": {"bar": "missed, with an error in a change of 21% (23% among films), against a bar of 11% and 64% for predicting no change", "least_change_taken_as_resolved": "26%"}, "refractive index": {"bar": "missed, with an error in a change of 4.1% among films, against a bar of 3.5% and 19% for predicting no change", "least_change_taken_as_resolved": "7%"}, "dielectric constant κ": {"bar": "missed, with an error in a change of 37% (45% among films), against a bar of 15% and 90% for predicting no change", "least_change_taken_as_resolved": "57%"}, "Tauc gap": {"bar": "missed, with an error in a change of 23%, against a bar of 9% and 39% for predicting no change", "least_change_taken_as_resolved": "26%"}, "mean bond length": {"bar": "missed, with an error in a change of 2.7% among films, against a bar of 2% and 22% for predicting no change", "least_change_taken_as_resolved": "4%"}, "mean coordination number": {"bar": "missed, with an error in a change of 13% (15% among films), against a bar of 10% and 69% for predicting no change", "least_change_taken_as_resolved": "17%"}}}, "atoms_in_the_cell": {"Al": 4, "O": 64, "Si": 23, "Zr": 6}, "density_g_per_cm3": 2.774, "youngs_modulus_gpa": 67.469, "mean_coordination": 4.333, "mean_bond_length_angstrom": 1.751, "formation_energy_ev_per_atom": -3.096, "static_dielectric_constant": 5.712, "refractive_index": 1.588, "tauc_gap_ev": 5.406, "bulk_modulus_gpa": 45.145, "shear_modulus_gpa": 26.968, "electronic_dielectric_constant": 2.481, "hse06_gap_between_levels_at_gamma_ev": 5.21, "failures": [], "structure_from_the_learned_potential": {"cubic_cell_side_angstrom": 11.231, "positions_angstrom": {"Al": [[5.466, 7.337, 5.579], [7.495, 2.61, 6.831], [6.17, 2.539, 10.528], [0.477, 9.165, 1.668]], "O": [[10.288, 7.622, 6.977], [1.053, 9.233, 6.534], [10.285, 8.196, 1.441], [10.269, 2.5, 0.584], [4.608, 1.999, 11.045], [4.314, 4.192, 3.909], [1.845, 1.563, 10.875], [1.942, 4.132, 2.13], [8.142, 10.289, 5.182], [3.645, 1.798, 7.633], [1.391, 9.855, 0.297], [5.69, 0.059, 1.696], [11.071, 3.023, 8.127], [7.66, 0.925, 6.984], [8.494, 3.757, 7.617], [2.001, 9.329, 8.996], [11.18, 10.676, 2.367], [10.473, 9.062, 4.618], [10.69, 9.658, 8.556], [3.239, 10.973, 5.978], [6.043, 2.487, 8.77], [4.527, 8.755, 5.523], [8.951, 2.187, 9.543], [10.211, 7.238, 9.678], [0.764, 2.054, 2.544], [7.569, 1.377, 0.238], [6.229, 7.039, 4.073], [5.737, 8.376, 9.286], [10.534, 3.705, 5.483], [10.021, 5.677, 0.739], [7.019, 2.004, 2.719], [6.513, 9.859, 7.317], [1.388, 0.302, 7.742], [5.735, 0.001, 5.308], [9.735, 3.634, 3.107], [1.52, 8.334, 2.712], [9.951, 1.297, 4.437], [4.3, 4.319, 8.006], [3.59, 10.844, 10.46], [6.462, 6.283, 1.507], [4.037, 5.982, 5.93], [0.835, 7.07, 5.069], [10.055, 0.19, 11.056], [4.003, 10.381, 3.546], [6.424, 7.223, 7.001], [7.871, 6.268, 10.536], [8.28, 8.443, 8.522], [3.101, 0.678, 1.579], [2.054, 4.318, 4.85], [0.109, 6.089, 2.776], [3.512, 8.216, 10.73], [1.873, 1.98, 5.726], [2.851, 6.413, 3.566], [3.716, 6.857, 8.46], [8.317, 10.96, 2.246], [6.975, 4.662, 3.465], [6.636, 4.045, 11.202], [8.008, 2.898, 5.112], [5.764, 2.953, 6.301], [8.649, 6.647, 2.891], [9.866, 4.655, 9.685], [5.183, 6.13, 10.507], [1.913, 5.176, 7.379], [4.361, 1.768, 3.431]], "Si": [[2.616, 9.545, 10.463], [9.86, 8.249, 8.428], [4.888, 2.847, 7.704], [6.532, 5.64, 0.026], [7.173, 0.721, 1.792], [4.544, 7.406, 9.761], [9.207, 1.532, 10.966], [9.451, 6.008, 10.407], [0.953, 9.971, 7.963], [1.343, 7.007, 3.531], [11.216, 8.262, 5.784], [2.551, 0.919, 6.781], [3.341, 5.28, 4.567], [9.613, 3.414, 8.687], [3.343, 1.048, 11.175], [9.989, 6.762, 2.026], [9.539, 2.858, 4.528], [4.414, 10.273, 5.123], [3.443, 5.596, 7.525], [7.08, 10.89, 6.218], [7.062, 6.198, 3.007], [4.361, 0.359, 2.574], [6.749, 8.432, 8.011]], "Zr": [[6.114, 3.075, 4.089], [2.474, 2.783, 3.431], [0.887, 3.628, 6.57], [0.458, 0.756, 0.904], [11.174, 3.892, 1.849], [9.553, 10.688, 3.846]]}}, "structure_relaxed_by_dft": {"cubic_cell_side_angstrom": 11.166, "positions_angstrom": {"Al": [[5.447, 7.249, 5.586], [7.465, 2.644, 6.791], [6.158, 2.51, 10.502], [0.482, 9.121, 1.628]], "O": [[10.239, 7.596, 6.938], [0.949, 9.32, 6.401], [10.193, 8.186, 1.478], [10.179, 2.475, 0.602], [4.585, 1.992, 11.01], [4.294, 4.128, 3.959], [1.815, 1.632, 10.788], [1.944, 4.135, 2.139], [8.124, 10.176, 5.169], [3.588, 1.876, 7.635], [1.347, 9.816, 0.232], [5.608, 11.134, 1.661], [11.0, 2.96, 8.103], [7.66, 0.956, 6.899], [8.448, 3.794, 7.597], [1.975, 9.239, 8.86], [11.152, 10.626, 2.358], [10.361, 8.867, 4.474], [10.61, 9.653, 8.508], [3.313, 10.882, 6.086], [6.032, 2.467, 8.743], [4.552, 8.686, 5.457], [8.848, 2.188, 9.508], [10.174, 7.215, 9.626], [0.758, 2.054, 2.538], [7.495, 1.339, 0.265], [6.19, 6.822, 4.111], [5.696, 8.39, 9.278], [10.506, 3.612, 5.447], [9.946, 5.684, 0.762], [7.017, 1.798, 2.806], [6.451, 9.85, 7.281], [1.376, 0.356, 7.726], [5.734, 0.014, 5.216], [9.691, 3.65, 3.069], [1.56, 8.288, 2.637], [9.822, 1.259, 4.321], [4.336, 4.355, 8.017], [3.52, 10.824, 10.265], [6.471, 6.331, 1.472], [4.01, 5.956, 5.938], [0.928, 7.062, 5.062], [9.989, 0.169, 10.993], [3.883, 10.345, 3.566], [6.389, 7.193, 7.019], [7.824, 6.222, 10.412], [8.233, 8.454, 8.496], [3.036, 0.58, 1.494], [2.026, 4.326, 4.855], [0.127, 6.077, 2.788], [3.462, 8.2, 10.69], [1.904, 1.94, 5.66], [2.894, 6.379, 3.537], [3.679, 6.875, 8.424], [8.237, 10.711, 2.164], [6.91, 4.503, 3.218], [6.609, 4.023, 0.004], [7.961, 2.957, 5.078], [5.725, 2.941, 6.275], [8.608, 6.562, 2.953], [9.869, 4.619, 9.679], [5.139, 6.106, 10.45], [1.901, 5.125, 7.404], [4.312, 1.757, 3.319]], "Si": [[2.567, 9.507, 10.335], [9.805, 8.232, 8.389], [4.877, 2.871, 7.695], [6.501, 5.622, 0.018], [7.107, 0.59, 1.777], [4.509, 7.399, 9.731], [9.128, 1.506, 10.916], [9.411, 5.986, 10.357], [0.918, 9.96, 7.88], [1.388, 6.985, 3.501], [11.138, 8.212, 5.711], [2.567, 0.928, 6.774], [3.337, 5.254, 4.57], [9.556, 3.401, 8.666], [3.301, 1.06, 11.056], [9.927, 6.746, 2.071], [9.48, 2.833, 4.464], [4.407, 10.212, 5.108], [3.421, 5.587, 7.528], [7.062, 10.845, 6.164], [7.027, 6.086, 2.973], [4.279, 0.314, 2.519], [6.7, 8.431, 7.998]], "Zr": [[6.078, 2.994, 4.051], [2.445, 2.774, 3.445], [0.901, 3.572, 6.566], [0.462, 0.775, 0.895], [11.121, 3.91, 1.804], [9.48, 10.551, 3.76]]}}, "run_times": ["melt and quench on the learned potential PET-MAD-S 1.6 (with VASP's single points, to correct its pressure), 6 runs (97 to 102 atoms): 4,701 to 4,982 s each on 4 vCPUs (AMD EPYC).", "r²SCAN+rVV10 relaxation in VASP, 6 runs (97 to 102 atoms): 253 to 795 s each on 16 vCPUs (AMD EPYC, Intel Xeon).", "r²SCAN response to a field in VASP, 4 runs (97 to 102 atoms): 1,482 to 2,244 s each on 16 vCPUs (AMD EPYC, Intel Xeon).", "r²SCAN response to a field in VASP (again, by damped steps, as the Born charges had missed their sum rule), 2 runs (100 to 102 atoms): 2,080 to 2,965 s each on 16 vCPUs (AMD EPYC).", "r²SCAN+rVV10 force constants in VASP, 4 runs (97 to 102 atoms): 522 to 708 s each on 16 vCPUs (AMD EPYC, Intel Xeon).", "r²SCAN+rVV10 elastic constants in VASP, 5 runs (97 to 102 atoms): 765 to 1,140 s each on 16 vCPUs (AMD EPYC).", "HSE06 levels in VASP, 4 runs (97 to 102 atoms): 124 to 203 s each on 16 vCPUs (AMD EPYC, Intel Xeon).", "r²SCAN optical spectrum in VASP, 4 runs (97 to 102 atoms): 416 to 919 s each on 16 vCPUs (AMD EPYC).", "r²SCAN+rVV10 elastic constants in VASP, with no result: 1,124 s on 16 vCPUs (AMD EPYC)."]}